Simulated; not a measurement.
{"formula": "NaIn(TeO3)2", "space_group": "Pbca", "property": "the band gap in LAK, TASK, mTASK or HLE17, semilocal stand-ins for a hybrid", "method": {"name": "a meta-GGA made for gaps, starting from the crystal as relaxed in r²SCAN", "program": "VASP 6.6.1", "settings": {"functional": "TASK"}, "run_in": "TASK", "in_general": "Each meta-GGA is self-consistent on the ground state's structure and magnetic order, without spin–orbit coupling. Against measured gaps, our mean signed errors for s–p semiconductors and for insulators over 4.5 eV were: TASK +0.1 and −0.5 eV, mTASK +0.4 and +0.5, LAK −0.2 and −2.4, HLE17 −0.3 and −1.7, and r²SCAN −0.6 and −2.5. All were low for oxides with empty d shells, and TASK averaged −0.7 in oxides and fluorides. VASP gives the levels, and our own scripts find the band edges. Any check in GPAW calls Libxc through a wrapper of our own for LAK and HLE17, and makes some of its PAW files afresh."}, "values": {"band_gap_in_TASK_in_eV": 4.37, "excess_of_the_least_direct_gap_over_the_band_gap_in_TASK_in_eV": 0.02}, "structure": {"cell": {"a": 8.314, "b": 13.644, "c": 10.667}, "sites": [["Na", "8c", 0.1072, 0.1423, 0.2675], ["In", "8c", 0.2055, 0.0136, 0.0031], ["Te", "8c", 0.0305, 0.0813, 0.7183], ["Te", "8c", 0.1529, 0.745, 0.0176], ["O", "8c", 0.001, 0.5134, 0.6269], ["O", "8c", 0.0989, 0.7329, 0.6837], ["O", "8c", 0.1047, 0.5325, 0.1338], ["O", "8c", 0.1594, 0.1683, 0.0463], ["O", "8c", 0.1839, 0.5555, 0.8304], ["O", "8c", 0.236, 0.1385, 0.4757]], "relaxed_in": "r²SCAN", "starting_structure": "a measured one from the Crystallography Open Database"}, "notes_on_the_results": {"notes": ["Band gap in TASK, by VASP, on the structure that r²SCAN gave: 4.37 eV, indirect, from Γ to a point near k = (0, 0.43, 0.23). At their nearest, the two edges' k-points lie 0.24 Å⁻¹ apart. The least direct gap is 4.38 eV, at a point near k = (0, 0.22, 0). Here k is in the reciprocal axes of the conventional cell.", "Band gap in r²SCAN itself, by our DFT code in the ground state: 3.55 eV, direct, at Γ."]}, "run_times": {"this_calculation": ["VASP, TASK ground state and band-edge search (80 atoms, 12 k-points): 7.2 h on 16 vCPUs (AMD EPYC)."]}}